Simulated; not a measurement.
{"formula": "CsAuSiS3", "space_group": "C2/m", "property": "band gap", "method": {"name": "HSE06, without phonons or spin–orbit coupling, but for the values that name the coupling", "program": "dft", "known_error": "In our tests on 150 semiconductors to which it gave 1 to 4 eV, HSE06 missed the measured gap by 0.3 eV on average, and was up to about 1 eV too narrow in ionic ones."}, "notes": ["HSE06's band edges were sought on its k-mesh, at points where the ground state's bands lie at or near their edges, and where its own levels pointed to a narrower gap. So a place that symmetry doesn't fix is usually taken from those bands, and is only rough.", "The change that spin–orbit coupling makes to the gap is from HSE06 made self-consistent with it.", "In our tests on 16 gaps under 4 eV, HSE06 with the coupling was 0.2 eV narrower than measured on average, and it can be 1 eV narrower in an ionic crystal.", "Coordinates of k are in the reciprocal axes of the conventional cell."], "values": {"band_gap_eV": 2.85, "gap_type": "indirect", "valence_top_at": "Γ", "conduction_bottom_at": "zone-boundary point k = (0, 0, 0.5)", "least_direct_gap_eV": 3.2, "least_direct_gap_at": "near k = (0.11, 0, −0.38)", "band_gap_with_spin_orbit_eV": 2.78, "least_direct_gap_with_spin_orbit_eV": 3.12}, "structure": {"cell": {"a": 12.875, "b": 7.178, "c": 7.936, "beta": 113.75}, "sites": [["Cs", "4i", 0.1606, 0, 0.7528], ["Au", "4g", 0, 0.258, 0], ["Si", "4i", 0.4382, 0, 0.6144], ["S", "4i", 0.3807, 0, 0.3162], ["S", "8j", 0.1145, 0.248, 0.3096]], "relaxed_in": "r²SCAN+rVV10", "starting_structure": "a calculated one from the Alexandria database"}, "ground_state": {"method": "r²SCAN+rVV10", "program": "dft", "energy_above_hull_meV_per_atom": 0, "band_gap_eV": 2.22, "band_gap_with_spin_orbit_eV": 2.15, "magnetic_order": "none"}, "run_times": {"this_property": ["HSE06 single point with band energies, 2 runs (12 atoms): 11 s (16 k-points, bands at 2 k-points) and 18 s (30 k-points, bands at 4 k-points) on 16 vCPUs (AMD EPYC).", "HSE06+SOC single point with band energies (12 atoms, 16 k-points, bands at 2 k-points): 87 s on 16 vCPUs (AMD EPYC).", "Together these used 31 vCPU-minutes."]}}